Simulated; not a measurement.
{"formula": "SrRhSb2", "space_group": "Cmcm", "property": "relaxed structure and formation energy", "method": {"name": "r²SCAN+rVV10", "program": "dft"}, "notes": ["A learned potential took the relaxation's first steps, and DFT finished it. No distortion of lower symmetry was looked for, except any that an order of spins or orbitals brings, so the crystal may be unstable against one.", "The values with spin–orbit coupling rest on a further run, with no atom moved. All the others leave it out.", "The hull is built from a list of measured and predicted phases of these elements, in the same method. Most of those were relaxed by a learned potential and then loosely by DFT, which in a few left the potential's cell as it was.", "In our tests the cohesive energies of 22 transition metals missed by 0.4 eV per atom on average, and a compound carries its elements' errors in proportion.", "The states at the Fermi level are averaged over about 0.1 eV.", "A label such as Sb1 counts that element's sites, in the structure's order.", "The formation energy is relative to fcc Sr (ferromagnetic in r²SCAN+rVV10, unlike the real metal; the moments lower that metal by about 8 meV per Sr atom), fcc Rh and rhombohedral Sb.", "Our list of phases has no other structure of this formula, so none was compared."], "values": {"formation_energy_eV_per_atom": -0.811, "energy_above_hull_meV_per_atom": 44, "cohesive_energy_eV_per_atom": 4.15, "band_gap_eV": 0.0, "states_at_fermi_level_per_eV_per_atom": 0.5, "unenhanced_sommerfeld_coefficient_mJ_per_K2_per_mol_of_atoms": 1.19, "density_g_per_cm3": 7.03, "volume_Å3_per_atom": 25.62, "magnetic_order": "none", "formation_energy_with_spin_orbit_eV_per_atom": -0.809, "band_gap_with_spin_orbit_eV": 0.0, "states_at_fermi_level_with_spin_orbit_per_eV_per_atom": 0.5, "dimensions_of_bonding": 3, "is_polar": false, "nearest_neighbours_Å": {"Rh–Sb": 2.57, "Sr–Sb": 3.45}, "neighbours": {"Sr": "10 Sb at 3.45 to 3.65 Å and 4 Rh at 3.64 Å", "Rh": "5 Sb (1 at 2.57, 2 at 2.63 and 2 at 2.66 Å) and 4 Sr at 3.64 Å", "Sb1": "1 Rh at 2.57 Å, 2 Sb at 2.93 Å and 6 Sr (4 at 3.54 and 2 at 3.65 Å)", "Sb2": "4 Rh (2 at 2.63 and 2 at 2.66 Å), 4 Sb at 3.35 Å and 4 Sr (2 at 3.45 and 2 at 3.58 Å)"}, "lowest_mixture_of_other_formulas": [{"formula": "Sr5Sb4", "space_group": "Cmce", "share_of_atoms": 0.45, "formation_energy_eV_per_atom": -1.254, "structure_is_by_analogy": true}, {"formula": "RhSb", "space_group": "Pnma", "share_of_atoms": 0.4, "formation_energy_eV_per_atom": -0.535, "structure_is_from": "the Materials Project"}, {"formula": "RhSb2", "space_group": "P2_1/c", "share_of_atoms": 0.15, "formation_energy_eV_per_atom": -0.511, "structure_is_from": "the Materials Project"}], "energy_above_that_mixture_meV_per_atom": 44}, "structure": {"cell": {"a": 4.651, "b": 18.318, "c": 4.812}, "sites": [["Sr", "4c", 0, 0.108, 0.25], ["Rh", "4c", 0, 0.3142, 0.25], ["Sb", "4c", 0, 0.4544, 0.25], ["Sb", "4c", 0, 0.7471, 0.25]], "relaxed_in": "r²SCAN+rVV10", "before_relaxation": {"source": "a calculated one from the Alexandria database", "space_group": "Cmcm", "cell": {"a": 4.632, "b": 18.414, "c": 4.954}, "sites": [["Sr", "4c", 0, 0.1075, 0.25], ["Rh", "4c", 0, 0.315, 0.25], ["Sb", "4c", 0, 0.4558, 0.25], ["Sb", "4c", 0, 0.7435, 0.25]]}}, "notes_on_the_results": {"notes": ["The relaxed crystal is itself among the listed phases, one from Alexandria.", "No lower state came from starting with parallel or opposed spins."], "on_the_method": {"known_error": "On compounds with a large volume per atom in our tests, it missed measured formation enthalpies by 0.06 eV per atom and volumes by 1.7% on average. Its competing phases and elements may have used any of our builds. Put on one zero, their energies agreed within 0.13 meV per atom in nine of ten, but about one magnetic run in fifty ended in another state."}}, "run_times": {"relaxation_and_ground_state": ["The learned potential PET-MAD, first guess at the structure, which DFT may not use (8 atoms): 15 s on 4 vCPUs (AMD EPYC).", "r²SCAN+rVV10 single point, 6 runs (8 atoms): from 11 s (160 k-points, light settings) to 26 s (160 k-points, spin-polarised, light settings) on 4 vCPUs (AMD EPYC), summing to 1.7 min.", "r²SCAN+rVV10 single point, 5 runs: from 8 s (8 atoms, 450 k-points) to 24 s (16 atoms, 120 k-points, spin-polarised, light settings) on 16 vCPUs (AMD EPYC), summing to 71 s.", "r²SCAN+rVV10 relaxation, 2 runs (8 atoms, 5 steps): 10 s (216 k-points) and 15 s (450 k-points) on 16 vCPUs (AMD EPYC).", "r²SCAN+rVV10 single point with band energies (8 atoms, 216 k-points, bands at 214 k-points): 10 s on 16 vCPUs (AMD EPYC).", "r²SCAN+rVV10 single point with density of states (8 atoms, 100 k-points, 800-point k-mesh for the density of states): 14 s on 16 vCPUs (AMD EPYC).", "r²SCAN+rVV10+SOC single point with density of states (8 atoms, 100 k-points, 800-point k-mesh for the density of states): 27 s on 16 vCPUs (AMD EPYC).", "Together these used 47 vCPU-minutes."]}}